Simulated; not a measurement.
{"formula": "TiNi2Zn3", "space_group": "Fd-3m", "property": "relaxed structure and formation energy", "method": {"name": "r²SCAN", "program": "dft", "known_error": "On alloys and other crystals with few anions or none in our tests, it missed measured formation enthalpies by 0.05 eV per atom and volumes by 1.5% on average. Its competing phases and elements may have used any of our builds. Put on one zero, their energies agreed within 0.13 meV per atom in nine of ten, but about one magnetic run in fifty ended in another state."}, "notes": ["A learned potential took the relaxation's first steps, and DFT finished it. No distortion of lower symmetry was looked for, except any that an order of spins or orbitals brings, so the crystal may be unstable against one.", "The hull is built from a list of measured and predicted phases of these elements, in the same method. Most of those were relaxed by a learned potential and then loosely by DFT, which in a few left the potential's cell as it was.", "In our tests the cohesive energies of 22 transition metals missed by 0.4 eV per atom on average, and a compound carries its elements' errors in proportion.", "The states at the Fermi level are averaged over about 0.1 eV.", "The formation energy is relative to ω-Ti (lower in r²SCAN than its usual form), ferromagnetic fcc Ni and hcp Zn.", "Our list of phases has no other structure of this formula, so none was compared."], "values": {"formation_energy_eV_per_atom": -0.258, "energy_above_hull_meV_per_atom": 57, "cohesive_energy_eV_per_atom": 3.33, "band_gap_eV": 0.0, "states_at_fermi_level_per_eV_per_atom": 0.37, "unenhanced_sommerfeld_coefficient_mJ_per_K2_per_mol_of_atoms": 0.88, "density_g_per_cm3": 7.45, "volume_Å3_per_atom": 13.42, "magnetic_order": "none", "dimensions_of_bonding": 3, "is_polar": false, "nearest_neighbours_Å": {"Ti–Ni": 2.39, "Ni–Zn": 2.51}, "neighbours": {"Ti": "6 Ni at 2.39 Å and 6 Zn at 2.79 Å [icosahedron]", "Ni": "3 Ti at 2.39 Å, 6 Zn (3 at 2.51 and 3 at 2.77 Å) and 3 Ni at 2.72 Å [icosahedron]", "Zn": "4 Ni (2 at 2.51 and 2 at 2.77 Å), 2 Ti at 2.79 Å and 8 Zn (4 at 2.87 and 4 at 2.92 Å)"}, "shortest_distances_of_other_pairs_Å": {"Ti–Ti": 3.85}, "lowest_mixture_of_other_formulas": [{"formula": "TiNi2Zn", "space_group": "Fm-3m", "share_of_atoms": 0.492, "formation_energy_eV_per_atom": -0.41, "structure_is_from": "the Materials Project"}, {"formula": "Ni16Zn53", "space_group": "Cmce", "share_of_atoms": 0.377, "formation_energy_eV_per_atom": -0.201, "structure_is_from": "the Materials Project"}, {"formula": "TiZn2", "space_group": "P6_3/mmc", "share_of_atoms": 0.131, "formation_energy_eV_per_atom": -0.29, "structure_is_from": "the Materials Project"}], "energy_above_that_mixture_meV_per_atom": 57}, "structure": {"origin_choice": 2, "cell": {"a": 10.881}, "sites": [["Ti", "16c", 0, 0, 0], ["Ni", "32e", 0.2132, 0.2132, 0.2132], ["Zn", "48f", 0.4351, 0.125, 0.125]], "relaxed_in": "r²SCAN", "before_relaxation": {"source": "a guess, made by putting other elements into another crystal's structure, and relaxing or resizing it with learned potentials", "space_group": "Fd-3m", "origin_choice": 2, "cell": {"a": 10.875}, "sites": [["Ti", "16c", 0, 0, 0], ["Ni", "32e", 0.2133, 0.2133, 0.2133], ["Zn", "48f", 0.4359, 0.125, 0.125]]}}, "notes_on_the_results": {"notes": ["The relaxed crystal is itself among the listed phases, one built by analogy with a form of Mg₃TiNi₂.", "No lower state came from starting with parallel or opposed spins."]}, "run_times": {"relaxation_and_ground_state": ["The learned potential PET-OMat, first guess at the structure, which DFT may not use (24 atoms): 14 s on 4 vCPUs (AMD EPYC).", "r²SCAN single point, 7 runs (24 atoms): from 19 s (5×5×5 k-mesh, light settings) to 40 s (7×7×7 k-mesh) on 4 vCPUs (Intel Xeon), summing to 3.5 min.", "r²SCAN single point, 3 runs (spin-polarised, light settings): from 18 s (24 atoms, 5×5×5 k-mesh) to 69 s (48 atoms, 64 k-points) on 16 vCPUs (Intel Xeon), summing to 2.4 min.", "r²SCAN relaxation (24 atoms, 5×5×5 k-mesh, 6 steps): 10 s on 16 vCPUs (Intel Xeon).", "r²SCAN single point with band energies (24 atoms, 5×5×5 k-mesh, bands at 47 k-points): 25 s on 16 vCPUs (Intel Xeon).", "Together these used 63 vCPU-minutes."]}}